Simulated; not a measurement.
{"material": "amorphous Ti₀.₈Ca₀.₂O₁.₈ on GaN", "family": "amorphous insulators on GaN and silicon carbide", "design": {"channel": "GaN", "host": "Ti", "guest": "Ca", "share": 0.2, "nitrogen": 0}, "what": "one cell of amorphous Ti₀.₈Ca₀.₂O₁.₈", "formula": "Ca8Ti32O72", "method": "Quenched from the melt with the learned potential PET-MAD, which also gave the vibrations, and relaxed with its cell in r²SCAN (our DFT code). The gap with vibrations is from one snapshot, so its difference from the gap at rest is noisy. A gap is at Γ. It passes over one filled level for every 20 anions, and up to as many empty ones that are spread over fewer than ten atoms. The number of empty levels that are passed over is 1 in r²SCAN, 1 in HSE06, and in dielectric-dependent PBE0 1 at rest and 2 in the snapshot. So those four gaps may not all end on the same level. With 1 empty level passed over in each, and the same filled ones, the gaps would be 3.46, 4.63, 5.22 and 4.85 eV. Our DFT code is version 0.2.0, and VASP is version 6.6.1, in our patched build r10. PET-MAD gives forces in two ways, as the gradient of its energy and by a quicker direct prediction, which needn't agree with it. This cell was quenched with the gradient, and the glasses in the method's own check against measurements with the direct forces. The optical permittivity is from r²SCAN in VASP.", "check_against_measurements": {"summary": "Barriers for holes were compared with 18 photoemission values from three groups, mostly of simple oxides on GaN. A change of insulator within one group's values was 0.63 eV off, against 1.03 eV for predicting no change, but among the metal oxides alone it was hardly better than predicting no change. Barriers for electrons failed the same check (1.6 eV off, no better than no change), and oxynitrides, the interface's own dipole and the other properties are unchecked.", "properties": {"barrier for holes": {"bar": "missed, with an error in a change of 0.63 eV, where 0.5 was allowed and predicting no change gives 1.03", "least_change_taken_as_resolved": "0.65 eV"}}, "failed": {"barrier for electrons": "an error in a change of 1.63 eV, against a bar of 0.50 and 1.60 for predicting no change"}}, "known_limit": "Against 12 measured cases on GaN and SiC, ten of this method's conduction edges were within about 0.8 eV, as often high as low. MgO's was about 3 eV too low, and that of an oxide of Al and Ti 1.5 eV too high. So a change in the barrier for electrons between insulators was no better than predicting none.", "caveats": ["By our own rule, a cell is partly crystallised if its cations' strongest Bragg peak is over half a perfect crystal's. Glassy ones have 0.15 to 0.4 of it, and some lie between.", "The hybrid's gaps of these glasses can miss those of real films by about 2 eV either way. Silica's is 9.9 eV against a measured 8.9 (Afanas'ev and Stesmans, 2000), and MgO's barriers on GaN are 2.3 eV for holes and 0.1 for electrons, against a measured 1.2 and 2.8 (Supardan and colleagues, 2019)."], "quench_ps": 14.4, "partly_crystallised": false, "density_g_cm3": 3.292, "optical_permittivity_zz": 4.329, "gap_ev": {"r2scan": 3.458, "hse06": 4.633, "dielectric_dependent_pbe0": 5.22, "dielectric_dependent_pbe0_with_vibrations": 4.891}, "cations": {"Ca": {"anions_around": 6.5, "median_bond_angstrom": 2.422}, "Ti": {"anions_around": 5.25, "median_bond_angstrom": 1.91}}, "largest_force_left_ev_angstrom": 0.019, "structure_from_learned_potential": {"lattice_angstrom": [[11.588, 0.0, 0.0], [0.0, 11.588, 0.0], [0.0, 0.0, 11.588]], "sites_fractional": [["O", 0.8514, 0.1724, 0.2142], ["Ti", 0.4566, 0.5901, 0.1448], ["Ti", 0.6388, 0.8893, 0.1834], ["Ca", 0.281, 0.6493, 0.5101], ["Ti", 0.6268, 0.2914, 0.9069], ["O", 0.6684, 0.2703, 0.2446], ["O", 0.5589, 0.1954, 0.0288], ["O", 0.9321, 0.6477, 0.4651], ["Ti", 0.5718, 0.6793, 0.3582], ["O", 0.1654, 0.4302, 0.8812], ["O", 0.561, 0.7462, 0.6636], ["Ti", 0.2148, 0.4991, 0.2575], ["Ti", 0.7131, 0.1718, 0.1321], ["O", 0.6127, 0.0767, 0.4446], ["O", 0.9032, 0.3577, 0.3541], ["O", 0.448, 0.4375, 0.1038], ["O", 0.1308, 0.0698, 0.1815], ["O", 0.8233, 0.6861, 0.2646], ["O", 0.2533, 0.2323, 0.7305], ["Ca", 0.7942, 0.5142, 0.3635], ["Ti", 0.8758, 0.6652, 0.8423], ["Ti", 0.6562, 0.6185, 0.631], ["Ca", 0.4166, 0.3521, 0.6862], ["Ti", 0.9984, 0.2616, 0.6242], ["O", 0.3844, 0.9982, 0.2846], ["O", 0.0933, 0.9241, 0.808], ["Ti", 0.7899, 0.4488, 0.0123], ["O", 0.5869, 0.4772, 0.6452], ["O", 0.4105, 0.6924, 0.0349], ["Ti", 0.0751, 0.5047, 0.981], ["O", 0.3329, 0.775, 0.6466], ["Ti", 0.6891, 0.0451, 0.7617], ["O", 0.2716, 0.9945, 0.6786], ["O", 0.1776, 0.0315, 0.4548], ["O", 0.2957, 0.4551, 0.565], ["O", 0.9745, 0.6067, 0.7314], ["Ti", 0.8801, 0.7854, 0.3884], ["O", 0.5328, 0.0221, 0.7017], ["Ti", 0.4591, 0.8588, 0.6877], ["O", 0.2791, 0.2694, 0.9864], ["Ti", 0.1816, 0.4021, 0.4814], ["O", 0.3348, 0.0239, 0.0416], ["Ti", 0.0846, 0.8097, 0.9223], ["Ti", 0.2171, 0.1183, 0.6063], ["O", 0.8523, 0.0371, 0.8256], ["O", 0.5699, 0.2458, 0.6118], ["O", 0.0262, 0.6545, 0.9559], ["O", 0.8401, 0.2752, 0.6111], ["Ti", 0.4181, 0.295, 0.0336], ["Ti", 0.7549, 1.0, 0.4582], ["O", 0.7581, 0.8316, 0.0855], ["O", 0.4755, 0.3307, 0.8794], ["O", 0.1298, 0.4901, 0.1273], ["O", 0.3292, 0.6027, 0.2348], ["O", 0.6934, 0.201, 0.8024], ["Ti", 0.3789, 0.8468, 0.9931], ["O", 0.6799, 0.6568, 0.469], ["O", 0.0214, 0.2857, 0.7754], ["O", 0.6845, 0.3521, 0.4402], ["O", 0.7595, 0.2846, 0.0203], ["O", 0.0171, 0.9322, 0.028], ["O", 0.6863, 0.4394, 0.8951], ["O", 0.0383, 0.4278, 0.5719], ["O", 0.1493, 0.5432, 0.3917], ["O", 0.6, 0.6943, 0.1727], ["O", 0.1037, 0.1458, 0.9434], ["O", 0.8062, 0.0549, 0.0445], ["Ti", 0.172, 0.2686, 0.8589], ["Ti", 0.8047, 0.2488, 0.3494], ["Ti", 0.7515, 0.6669, 0.129], ["O", 0.1418, 0.252, 0.5085], ["O", 0.5384, 0.5374, 0.3012], ["O", 0.5588, 0.8448, 0.3196], ["O", 0.7474, 0.5025, 0.1542], ["O", 0.8478, 0.8655, 0.5154], ["O", 0.7506, 0.0163, 0.6247], ["Ca", 0.506, 0.3461, 0.3107], ["Ti", 0.9419, 0.5521, 0.5904], ["Ti", 0.6966, 0.3506, 0.5915], ["Ti", 0.4462, 0.0561, 0.151], ["O", 0.0522, 0.109, 0.6372], ["O", 0.4057, 0.209, 0.1872], ["O", 0.0108, 0.8594, 0.3366], ["O", 0.4439, 0.7112, 0.4348], ["O", 0.9423, 0.4186, 0.976], ["O", 0.795, 0.4997, 0.5869], ["O", 0.6165, 0.0459, 0.1926], ["O", 0.7754, 0.9086, 0.3138], ["O", 0.4474, 0.9356, 0.5258], ["O", 0.1024, 0.8274, 0.5831], ["Ti", 0.4123, 0.875, 0.3907], ["Ca", 0.2476, 0.1584, 0.3204], ["Ca", 0.937, 0.9976, 0.2017], ["Ti", 0.1559, 0.0241, 0.0403], ["O", 0.366, 0.1649, 0.5235], ["O", 0.1853, 0.7351, 0.8196], ["O", 0.5054, 0.8983, 0.0906], ["O", 0.2589, 0.8145, 0.3906], ["O", 0.8033, 0.6168, 0.9808], ["O", 0.8536, 0.1116, 0.4295], ["Ti", 0.508, 0.1029, 0.5596], ["Ca", 0.9413, 0.9471, 0.6785], ["O", 0.2614, 0.3642, 0.3297], ["O", 0.673, 0.9298, 0.8738], ["Ca", 0.9107, 0.1967, 0.9179], ["Ti", 0.8112, 0.9349, 0.9439], ["Ti", 0.132, 0.8883, 0.4387], ["Ti", 0.1992, 0.8475, 0.7129], ["O", 0.9045, 0.8161, 0.8586], ["O", 0.7525, 0.6596, 0.7475], ["O", 0.2156, 0.8535, 0.0133], ["O", 0.4135, 0.8624, 0.8454]]}, "structure_after_r2scan": {"lattice_angstrom": [[11.363, 0.133, -0.224], [0.133, 11.7, 0.294], [-0.224, 0.294, 11.411]], "sites_fractional": [["O", 0.8492, 0.1678, 0.2298], ["Ti", 0.4516, 0.5866, 0.1418], ["Ti", 0.6461, 0.8878, 0.1867], ["Ca", 0.2685, 0.6551, 0.5112], ["Ti", 0.626, 0.3021, 0.9035], ["O", 0.6621, 0.2628, 0.2529], ["O", 0.5598, 0.2045, 0.0247], ["O", 0.9346, 0.6475, 0.5002], ["Ti", 0.5672, 0.6709, 0.3571], ["O", 0.1707, 0.4236, 0.8568], ["O", 0.5748, 0.739, 0.6772], ["Ti", 0.2059, 0.5005, 0.2372], ["Ti", 0.713, 0.1746, 0.1399], ["O", 0.6152, 0.0859, 0.4426], ["O", 0.9097, 0.3371, 0.3639], ["O", 0.439, 0.4374, 0.1028], ["O", 0.127, 0.0699, 0.1737], ["O", 0.8371, 0.6815, 0.2765], ["O", 0.2538, 0.2301, 0.7191], ["Ca", 0.8249, 0.507, 0.3778], ["Ti", 0.8863, 0.6709, 0.8543], ["Ti", 0.6612, 0.6106, 0.6322], ["Ca", 0.408, 0.3628, 0.6815], ["Ti", 0.9922, 0.2624, 0.607], ["O", 0.3811, 0.9951, 0.2824], ["O", 0.1178, 0.9309, 0.8259], ["Ti", 0.7916, 0.4534, 0.0136], ["O", 0.5808, 0.4766, 0.6415], ["O", 0.4183, 0.6968, 0.025], ["Ti", 0.0754, 0.5048, 0.9452], ["O", 0.3417, 0.7721, 0.6468], ["Ti", 0.6907, 0.0499, 0.7669], ["O", 0.2783, 0.9949, 0.6632], ["O", 0.1617, 0.0442, 0.4442], ["O", 0.2796, 0.464, 0.5553], ["O", 0.9971, 0.5758, 0.7798], ["Ti", 0.8796, 0.7799, 0.4039], ["O", 0.5321, 0.0257, 0.7037], ["Ti", 0.4676, 0.8549, 0.687], ["O", 0.2792, 0.2598, 0.9741], ["Ti", 0.1622, 0.4131, 0.4695], ["O", 0.327, 0.0258, 0.0332], ["Ti", 0.092, 0.8053, 0.9366], ["Ti", 0.2151, 0.1212, 0.5952], ["O", 0.8629, 0.0465, 0.8303], ["O", 0.5552, 0.2495, 0.6002], ["O", 0.0248, 0.6595, 0.9761], ["O", 0.8291, 0.2566, 0.5793], ["Ti", 0.4155, 0.2987, 0.0279], ["Ti", 0.7527, 0.9919, 0.4655], ["O", 0.7663, 0.8338, 0.0936], ["O", 0.4706, 0.3446, 0.8736], ["O", 0.1381, 0.4752, 0.0956], ["O", 0.3167, 0.6087, 0.2172], ["O", 0.695, 0.2129, 0.8001], ["Ti", 0.3778, 0.8484, 0.9943], ["O", 0.6825, 0.6452, 0.4714], ["O", 0.0098, 0.2881, 0.7603], ["O", 0.6794, 0.3658, 0.4328], ["O", 0.7601, 0.2932, 0.0267], ["O", 0.0066, 0.9286, 0.0299], ["O", 0.6809, 0.4508, 0.8945], ["O", 0.0262, 0.4357, 0.5693], ["O", 0.1231, 0.5422, 0.3631], ["O", 0.6076, 0.6916, 0.1762], ["O", 0.096, 0.1469, 0.9355], ["O", 0.8099, 0.0623, 0.0491], ["Ti", 0.169, 0.2651, 0.8443], ["Ti", 0.8007, 0.2395, 0.3691], ["Ti", 0.7598, 0.6675, 0.1361], ["O", 0.1317, 0.261, 0.4972], ["O", 0.5263, 0.5355, 0.2965], ["O", 0.5556, 0.8349, 0.3179], ["O", 0.7656, 0.5039, 0.1607], ["O", 0.8421, 0.8571, 0.5293], ["O", 0.7507, 0.0124, 0.6322], ["Ca", 0.498, 0.3439, 0.3107], ["Ti", 0.9316, 0.5513, 0.63], ["Ti", 0.6877, 0.3467, 0.5862], ["Ti", 0.4414, 0.0541, 0.1479], ["O", 0.0528, 0.1128, 0.6333], ["O", 0.404, 0.206, 0.182], ["O", 0.0087, 0.8563, 0.3536], ["O", 0.439, 0.7029, 0.4345], ["O", 0.9408, 0.4224, 0.963], ["O", 0.7946, 0.4781, 0.6017], ["O", 0.6159, 0.0434, 0.1892], ["O", 0.7701, 0.901, 0.3199], ["O", 0.4641, 0.9293, 0.5252], ["O", 0.1087, 0.836, 0.6025], ["Ti", 0.4134, 0.8707, 0.3918], ["Ca", 0.2413, 0.1673, 0.3106], ["Ca", 0.941, 0.9986, 0.2133], ["Ti", 0.1517, 0.0233, 0.0344], ["O", 0.3594, 0.1595, 0.5011], ["O", 0.1902, 0.7298, 0.8363], ["O", 0.5037, 0.9003, 0.0889], ["O", 0.2553, 0.8245, 0.3991], ["O", 0.7929, 0.6266, 0.9772], ["O", 0.8623, 0.0888, 0.4341], ["Ti", 0.5049, 0.1042, 0.5539], ["Ca", 0.9484, 0.9514, 0.6858], ["O", 0.2594, 0.3717, 0.3224], ["O", 0.6864, 0.9343, 0.8783], ["Ca", 0.9036, 0.2105, 0.9124], ["Ti", 0.8348, 0.9457, 0.9546], ["Ti", 0.1306, 0.8985, 0.4535], ["Ti", 0.2189, 0.8503, 0.7338], ["O", 0.917, 0.8204, 0.852], ["O", 0.7972, 0.6529, 0.7166], ["O", 0.2169, 0.8475, 0.0374], ["O", 0.3922, 0.869, 0.8368]]}, "run_times": ["r²SCAN and HSE06 on the channel's crystal in our DFT code (4 atoms): 11 s on 16 vCPUs (Intel Xeon).", "melt and quench of the insulator on the channel with PET-MAD, 10 runs (289 atoms): 631 to 1,719 s each on 16 vCPUs (AMD EPYC, Intel Xeon).", "r²SCAN relaxation of the stack in our DFT code, 10 runs (379 atoms): 411 to 1,084 s each on 16 vCPUs (Intel Xeon).", "melt, quench and vibrations of the glass with PET-MAD, on its energy's gradient, 6 runs (112 atoms): 3,859 to 4,606 s each on 4 vCPUs (AMD EPYC).", "r²SCAN relaxation of the glass in our DFT code, 6 runs (112 atoms): 233 to 570 s each on 16 vCPUs (AMD EPYC, Intel Xeon).", "levels of the glass in our DFT code, once with HSE06 and twice with dielectric-dependent PBE0, 6 runs (112 atoms): 355 to 627 s each on 16 vCPUs (AMD EPYC, Intel Xeon)."]}